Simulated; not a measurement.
{"formula": "CsFeI4", "space_group": "P2_1/c", "property": "magnetic ordering temperature, exchange couplings and magnons", "method": {"name": "r²SCAN+U+rVV10 (U = 2.5 eV on Fe) fit to collinear orders' energies, with a classical Monte Carlo", "program": "The DFT code and UppASD 6.0.2", "known_error": "On oxides and fluorides with a U it was mostly too low, and came within a quarter of the measured ordering temperature for 7 of 9 in our first test but only 1 of 11 in a second, where it gave 0.1 to 2 times the measured one, and it was far too high for a ferromagnetic iodide."}, "notes": ["These values belong to the calculated collinear order, which may well not be the real one, and another order would have others.", "The couplings are from the energies of collinear orders, with the relaxed crystal held. 19 runs were made, in cells of up to 48 atoms. The k-meshes have 6 to 10 points. The order's distortion, which is averaged out of the structure, is left out of these runs too. It lowers the calculated order, so the model can understate that order's stability and its ordering temperature.", "The model leaves out anisotropy, which can hold a collinear order against a small gain.", "The Curie–Weiss temperature is much rougher than an ordering temperature, and can have the wrong sign where couplings compete.", "A coupling's neighbours are the number of such pairs that an atom of its first site has, on average.", "With the same couplings, quantum spins S would have mean-field and Curie–Weiss temperatures (S + 1)/S times as large as these classical ones.", "With a U the couplings and magnons may still be too strong. Classical spins order too low, which can hide that in the temperature.", "The values leave out spin–orbit coupling.", "The remaining notes are on the crystal's structure and ground state.", "In our tests on five chlorides and bromides, the gap in r²SCAN with a U was up to 1.5 eV too narrow.", "With spin–orbit coupling a gap in r²SCAN+U+rVV10 is usually too narrow, so it needn't be nearer the real one than the gap without.", "r²SCAN+U+rVV10 can choose the wrong magnetic order, or give one to a crystal that really has none."], "caution": "Some of these results are doubtful; see the notes after them.", "values": {"neel_temperature_K": null, "mean_field_temperature_K": null, "curie_weiss_temperature_K": -105, "model_keeps_the_order": false, "magnon_bandwidth_meV": null, "mean_spins_with_what_they_induce_μB": {"Fe": 5.0}, "chief_couplings": [{"pair": "Fe–Fe", "distance_Å": 6.09, "neighbours": 2, "spins": "half opposed", "J_meV": -2.22}, {"pair": "Fe–Fe", "distance_Å": 6.64, "neighbours": 1, "spins": "parallel", "J_meV": -2.29}, {"pair": "Fe–Fe", "distance_Å": 6.69, "neighbours": 1, "spins": "parallel", "J_meV": -1.14}, {"pair": "Fe–Fe", "distance_Å": 6.76, "neighbours": 1, "spins": "opposed", "J_meV": -0.9}, {"pair": "Fe–Fe", "distance_Å": 7.2, "neighbours": 2, "spins": "opposed", "J_meV": -1.29}, {"pair": "Fe–Fe", "distance_Å": 8.23, "neighbours": 2, "spins": "opposed", "J_meV": -3.73}, {"pair": "Fe–Fe", "distance_Å": 8.46, "neighbours": 2, "spins": "half opposed", "J_meV": -2.7}, {"pair": "Fe–Fe", "distance_Å": 8.83, "neighbours": 1, "spins": "opposed", "J_meV": -3.05}]}, "structure": {"cell": {"a": 7.199, "b": 18.266, "c": 8.231, "beta": 107.06}, "sites": [["Cs", "4e", 0.1835, 0.1333, 0.2973], ["Fe", "4e", 0.1887, 0.6271, 0.795], ["I", "4e", 0.1795, 0.1521, 0.7979], ["I", "4e", 0.274, 0.5526, 0.0719], ["I", "4e", 0.2748, 0.5518, 0.5662], ["I", "4e", 0.3651, 0.7494, 0.8477]], "relaxed_in": "r²SCAN+U+rVV10 (U = 2.5 eV on Fe)", "starting_structure": "a measured one from the Crystallography Open Database"}, "ground_state": {"method": "r²SCAN+U+rVV10", "program": "dft", "energy_above_hull_meV_per_atom": 24, "magnetic_order": "antiferromagnetic"}, "notes_on_the_results": {"notes": ["They are fitted to E = −Σ J e·e over pairs of unit vectors, so a positive J favours parallel spins. There are 9 couplings, out to 9.2 Å, which take in those of longer bonds. Of the couplings, 1 is too small to tell from none, and taken as none. The fit misses the energies by 0.15 meV per spin, where those energies span 19 meV per spin.", "All of one atom's couplings add up to: Fe +10.6 meV. In such a sum each counts as positive where it favours this order. In the model, parallel spins lie 19 meV per spin above this order, with the structure held.", "Cooled in UppASD, the model ends in a spiral or canted state, 2.0 meV per spin below this order. That gain is 27.1% of the cooled state's energy. In that state the Fe–Fe pairs at 6.09 Å that are parallel in this order have a mean cosine of −0.22, and the Fe–Fe pairs at 8.46 Å that are parallel in this order have a mean cosine of −0.90.", "In a classical Monte Carlo (UppASD) the cooled state orders at 31 K, against 56 K in mean field. Since that state isn't the collinear order that was calculated, neither of its temperatures is given as a value. The order's stiffness depends on distant couplings, which stand in for all longer ones, so the Monte Carlo's figure is rough.", "The remaining notes are on the crystal's structure and ground state.", "A non-collinear magnetic order, of which none was calculated, is likely to be lower.", "In its magnetic order, a distortion shifts atoms by up to 0.01 Å, which is averaged out in the structure that is given.", "The ground state's band edges weren't searched for again with spin–orbit coupling, so its gap with that may be too wide."]}, "run_times": {"this_property": ["r²SCAN+U+rVV10 single point, 19 runs (spin-polarised): from 20 s (24 atoms, 10 k-points) to 40 s (48 atoms, 6 k-points) on 16 vCPUs, summing to 10 min.", "UppASD, classical Heisenberg Monte Carlo temperature scan with the model's ground state (8 spins and 48 couplings per cell, supercells of some thousands of spins): 39 s on 16 vCPUs (AMD EPYC).", "Together these used 2.9 vCPU-hours."]}}